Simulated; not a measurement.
{"formula": "Sr2ScGaO5", "space_group": "Ima2", "property": "vacancy", "of": {"defect": "Ga vacancy", "charge": 0}, "method": {"name": "r²SCAN supercell, relaxed in a fixed cell", "program": "dft", "known_error": "In 25 pure metals the vacancy's energy was 0.3 eV from the measured one on average and up to 1.1 eV off, and five vacancies other than O's in compounds with a gap were 0.2 to 1.1 eV too low; no alloy or metallic compound was checked, and of magnetic compounds only two oxides, whose O vacancies were 0.3 and 0.9 eV too high."}, "notes": ["It is in a supercell of 90 atoms that repeats every 11.8 Å.", "In the compound the chemical potential of Ga is at most its element's, and wherever it is lower, the vacancy costs less by as much.", "Only the neutral defect was calculated, though in a crystal with a gap a charged one may cost less.", "The remaining notes are on the crystal's structure and ground state.", "The gap in r²SCAN is typically 20 to 30% too narrow, by our tests."], "caution": "Some of these results are doubtful; see the notes after them.", "structure": {"cell": {"a": 15.112, "b": 5.925, "c": 5.697}, "sites": [["Sr", "8c", 0.1116, 0.0205, 0], ["Sc", "4a", 0, 0, 0.4937], ["Ga", "4b", 0.25, 0.5722, 0.0238], ["O", "4b", 0.25, 0.6592, 0.3447], ["O", "8c", 0.012, 0.7465, 0.2459], ["O", "8c", 0.1441, 0.0663, 0.4721]], "relaxed_in": "r²SCAN", "starting_structure": "a calculated one from the Materials Project"}, "values": {"formation_energy_with_its_atom_put_in_its_element_eV": 7.64, "the_same_with_no_atom_moved_eV": 10.02, "element_as": "α-Ga (space group Cmce)", "change_of_net_moment_muB": 1.0}, "ground_state": {"method": "r²SCAN", "program": "dft", "energy_above_hull_meV_per_atom": 0, "magnetic_order": "none"}, "notes_on_the_results": {"notes": ["Relaxing moves the nearest atoms: 4 O by between 0.18 Å inwards and 0.35 Å outwards. That counts only the distance from the site, and the whole move is up to 1.16 Å. The distances that shorten by 0.4 Å or more, to under 3.6 Å, are 1 O–O from 3.20 to 1.33 Å, 2 O–Sr from 4.43 to 3.51 Å, 2 O–Sr from 4.58 to 3.54 Å, 2 Ga–O from 4.25 to 3.37 Å, 2 O–O from 3.59 to 3.12 Å and 2 O–O from 3.93 to 3.22 Å.", "The crystal's gap in r²SCAN is 3.44 eV, and the vacancy leaves 1.0 electrons in it, about 0.5 eV above the valence band, and 1.0 empty states in it, about 1.6 eV above the valence band.", "Many real oxides, nitrides and halides trap a hole on one or two anions beside a cation's vacancy, and a functional without exact exchange tends to spread it. So such a vacancy's empty levels may lie much deeper in the gap, and nothing here shows that it is a shallow acceptor.", "A learned potential (PET-OMat) gave DFT its first guess. It also pushed the atoms around this vacancy to look for other minima, and the lowest that it reached in that way led DFT to the form that counts. Such a search can miss a still lower one. Seven further starting structures for DFT had a new bond between two of the vacancy's anions, or one anion moved into the empty site. Those gave no clearly lower form. Also relaxed: the same site from a starting structure with an anion in the empty site, 1.01 eV higher (its largest move is O's 1.88 Å and its shortest new contact is O–O at 1.43 Å); the same site from a starting structure with bonded anions, 1.10 eV higher (its largest move is O's 1.65 Å, its shortest new contact is O–O at 1.48 Å and its highest filled level lies about 0.3 eV above the valence band); the same site from a starting structure with bonded anions, 1.16 eV higher (its largest move is O's 2.51 Å and its shortest new contact is O–O at 1.47 Å); the same site from its first guess, 1.29 eV higher; the same site from a starting structure with bonded anions, 2.67 eV higher."]}, "run_times": {"this_property": ["The learned potential PET-OMat, relaxations of a supercell with a vacancy (89 atoms, 1 defect position): 55 s on 16 vCPUs (AMD EPYC).", "r²SCAN relaxation in a fixed cell, 21 runs (4 k-points): from 27 s (90 atoms, 5 steps) to 2.8 min (89 atoms, spin-polarised, 16 steps) on 16 vCPUs (AMD EPYC), summing to 24 min.", "r²SCAN single point, 22 runs (89 atoms, spin-polarised): from 25 s (4 k-points) to 2.0 min (16 k-points) on 16 vCPUs (AMD EPYC), summing to 15 min.", "r²SCAN single point, 2 runs (18 atoms): 10 s (20 k-points) and 20 s (80 k-points) on 4 vCPUs (AMD EPYC).", "Together these used 11 vCPU-hours.", "Its runs, timed or not, include those on the perfect crystal, but not any shared ones behind its element's energy."]}}